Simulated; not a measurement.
{"material": "amorphous SiO₂/largely crystalline HfO₂ with an oxide layer of 75% Ho and 25% Gd", "family": "dipole layers between amorphous silica and largely crystalline hafnia", "design": {"dopant": "Ho", "codopant": "Gd", "share": 25}, "added_cations_1e14_per_cm2": {"Gd": 1.81, "Ho": 5.44}, "method": "Learned potentials made this structure. NEP89 quenched the two films, and PET-MAD relaxed them, and then, with every mass set to 25 u, melted the middle of the stack at 5000 K, held it at 3200 K for 4.5 ps, cooled it to 1400 K in 9 ps and then to 100 K, and relaxed it. r²SCAN in VASP at 420 eV (PAW, Γ point, dipole correction) then relaxed it for up to 12 steps, towards 0.12 eV/Å. Atoms tagged 0 stayed where the potentials put them, and those tagged 2 moved as one body. A threshold shift is the vacuum step of a blank, which is the same stack with a layer of HfO₂, less this stack's. The learned potential is poor for open 4f shells, so it melted Y in place of Gd, and only the DFT relaxation tells the two apart. There Gd is trivalent, with its 4f electrons held in the core, so their levels are left out of the gap. The learned potential is poor for open 4f shells, so it melted Y in place of Ho, and only the DFT relaxation tells the two apart. There Ho is trivalent, with its 4f electrons held in the core, so their levels are left out of the gap. Our DFT code has no PAW file of Eu, Gd or Yb with 4f in the core, so VASP calculated these cells. The undoped ones are our DFT code's.", "check_against_measurements": "This method missed its check: for six elements, differences between mean shifts were 0.32 V off, where 0.25 was allowed and predicting no change gives 0.44. That supports a large change's direction, and not its size. The other quantities are unchecked. Measured with Gd alone, in other stacks: about −0.35 V from a cap of unknown dose, though +0.11 V without the gate's silicon overlayer (Caraveo-Frescas et al., Applied Physics Letters, 2012). No measured shift was compared for Ho.", "limits": "There is no silicon channel, gate metal or fixed charge, and the layer was put at the interface by hand. The potentials have no explicit long-range electrostatics. PET-MAD's energies favour large dipoles more than r²SCAN's do, so it probably exaggerates differences between layers. The slab's free faces can set its gap. The melt's height is fixed by an assumed volume for each oxide, which the added thickness mostly repeats.", "note": "This is one small glass. Its step scatters from glass to glass by 0.6 to 1.2 V, depending on the layer, so only the mean of many is a prediction. A state's shares are of its weight inside VASP's PAW spheres, and another division would give other shares.", "caution": "Some of these results are doubtful; see the notes after them.", "zero_of_the_shifts": "The blank only adds HfO₂ to HfO₂, which should shift nothing, yet its vacuum step lies 0.26 ± 0.05 V from that of the stack with no layer, for an unknown cause. So the zero of these shifts is unsure by about that much, and those from the blank were mostly more negative than the measured ones. This layer's mean shift is negative from the blank and positive from the stack with no layer, so the calculation doesn't show which way it moves a threshold.", "threshold_shift_of_all_cells_V": {"mean": -0.245, "standard_error": 0.076, "cells": 127, "mean_from_the_stack_with_no_layer": 0.015}, "r2SCAN": {"vacuum_step_hafnia_less_silica_eV": -1.276, "slab_gap_eV": 3.983, "highest_filled_state_shares": {"O": 0.89, "Si": 0.0, "Hf": 0.01, "Ho": 0.09, "Gd": 0.01}, "lowest_empty_state_shares": {"O": 0.15, "Si": 0.0, "Hf": 0.85, "Ho": 0.0, "Gd": 0.0}, "threshold_shift_V": -0.138, "largest_force_left_eV_per_angstrom": 0.166, "dopants": {"Gd": {"effective_coordination_number": 5.3, "oxygen_bond_angstrom": 2.32, "share_of_its_oxygens_on_Si": 0.42, "share_of_its_oxygens_on_Hf": 0.67}, "Ho": {"effective_coordination_number": 4.78, "oxygen_bond_angstrom": 2.223, "share_of_its_oxygens_on_Si": 0.43, "share_of_its_oxygens_on_Hf": 0.43}}, "Si_O_Si_bridges": 43, "oxygens_on_one_Si": 10, "O_O_bonds": 0}, "structure_from_the_learned_potentials": {"cell_angstrom": [10.5, 10.5, 29.0], "elements": "O O O O O Si Si O Si Si Si O Si Si O O O Si O Si Si O O Si Si Si O O O O O Si O O O O O O O O Si O O O Si O O O O O O O O Si O O O Si Si O Si Si Si O Si O Si O O O O O Hf O O O Hf O Hf O O O O O O O Hf O O O Hf Hf O O O O Hf O O O O O O Hf Hf O Hf O Hf O O Hf O O Hf Hf O O Hf O Hf O Hf O Hf O Hf O O Hf O Hf O O Hf O O O O O O O Hf Hf Ho O O O Ho O O O O Ho Gd Gd Ho Ho O O O O O Ho", "tags": "10101100000011110010110100110001001100111010000101011100101101001011011021122222121211221221222121211111111222211122211221121112221212122121121111111111111111111111", "positions_angstrom": [[9.076, 7.371, 10.062], [6.463, 9.793, 5.106], [9.28, 8.666, 12.317], [7.145, 3.904, 5.486], [5.616, 1.506, 13.512], [9.334, 0.748, 8.899], [5.062, 9.721, 5.944], [4.737, 3.018, 6.03], [2.286, 0.317, 6.023], [1.471, 7.931, 7.292], [6.609, 5.971, 8.379], [3.157, 4.156, 7.76], [0.661, 5.594, 14.229], [8.419, 5.96, 10.559], [1.291, 8.092, 8.856], [1.604, 4.897, 15.485], [5.326, 6.929, 8.004], [5.747, 4.28, 6.221], [3.256, 8.395, 10.612], [3.699, 2.698, 7.219], [9.884, 8.596, 10.744], [4.887, 2.638, 11.175], [3.79, 0.089, 5.387], [5.664, 2.861, 12.623], [8.681, 3.822, 6.054], [6.807, 9.943, 8.373], [9.823, 9.954, 9.841], [4.976, 9.86, 11.88], [4.597, 8.189, 5.834], [6.177, 4.528, 7.772], [0.676, 4.201, 8.398], [3.887, 2.12, 10.0], [8.748, 3.639, 7.674], [8.982, 10.395, 5.166], [1.095, 7.06, 13.856], [6.92, 5.879, 9.953], [1.889, 9.407, 6.735], [8.011, 6.479, 7.658], [9.794, 2.152, 9.591], [7.708, 0.739, 8.794], [2.172, 4.417, 9.048], [4.516, 2.015, 8.438], [9.99, 9.114, 15.524], [9.978, 0.842, 7.383], [9.97, 1.032, 5.767], [5.452, 10.163, 7.483], [8.366, 7.775, 5.344], [2.622, 3.194, 10.033], [2.732, 6.909, 7.04], [0.846, 8.017, 11.212], [0.962, 0.732, 5.159], [2.643, 10.107, 12.712], [3.308, 0.621, 10.314], [2.001, 7.48, 10.162], [9.45, 2.54, 5.407], [2.49, 1.681, 6.897], [6.739, 8.079, 11.998], [7.912, 9.303, 5.685], [6.433, 9.516, 11.29], [6.375, 9.161, 9.696], [9.066, 6.73, 6.398], [8.055, 7.668, 12.794], [4.341, 6.862, 6.695], [4.889, 5.607, 5.79], [3.461, 9.866, 11.342], [9.337, 5.275, 5.716], [9.743, 3.65, 8.951], [7.499, 0.112, 11.639], [0.046, 7.358, 6.728], [2.266, 5.881, 9.853], [9.261, 4.679, 10.113], [7.828, 9.237, 7.318], [9.575, 9.365, 22.354], [1.704, 9.239, 19.222], [9.343, 2.397, 20.183], [0.187, 0.615, 22.075], [6.906, 7.614, 23.445], [5.755, 2.365, 23.884], [4.315, 2.363, 22.365], [2.947, 9.356, 23.827], [9.411, 9.343, 20.263], [0.502, 5.865, 23.89], [8.9, 5.861, 20.042], [5.755, 5.868, 23.884], [6.941, 9.584, 19.542], [6.229, 4.315, 19.105], [6.907, 4.115, 23.45], [2.945, 5.86, 23.838], [1.726, 0.987, 17.964], [0.188, 4.113, 22.078], [9.572, 2.365, 22.357], [2.684, 7.589, 19.828], [2.91, 0.613, 21.88], [5.435, 4.113, 22.069], [2.946, 2.355, 23.843], [0.98, 4.155, 18.329], [9.573, 5.865, 22.353], [1.506, 6.038, 19.885], [0.503, 2.362, 23.894], [8.852, 8.132, 17.725], [8.825, 3.834, 17.831], [9.673, 5.558, 15.084], [3.881, 7.562, 18.16], [0.302, 2.236, 18.512], [8.054, 8.826, 15.943], [6.396, 7.208, 18.915], [10.405, 4.532, 16.682], [5.436, 7.611, 22.059], [4.318, 5.861, 22.364], [2.912, 7.601, 21.879], [8.194, 2.369, 23.822], [8.224, 7.771, 19.562], [4.064, 9.316, 20.271], [4.043, 5.8, 20.198], [1.655, 7.61, 23.464], [1.653, 4.11, 23.47], [8.163, 4.115, 21.866], [9.418, 0.706, 18.04], [5.091, 5.826, 18.229], [8.162, 0.619, 21.865], [6.904, 0.616, 23.448], [4.106, 2.335, 20.236], [2.823, 0.56, 19.685], [8.194, 9.366, 23.815], [5.174, 2.497, 18.504], [1.599, 2.338, 20.06], [8.315, 0.503, 19.758], [2.91, 4.103, 21.886], [0.504, 9.363, 23.892], [4.32, 9.361, 22.356], [2.974, 2.238, 14.649], [1.655, 0.611, 23.466], [7.822, 0.213, 15.285], [0.191, 7.616, 22.07], [8.093, 4.065, 19.681], [5.755, 9.365, 23.878], [8.195, 5.869, 23.817], [0.096, 2.622, 16.332], [8.165, 7.613, 21.863], [3.751, 4.088, 18.099], [4.417, 0.518, 18.35], [5.433, 0.615, 22.063], [2.49, 4.285, 19.79], [5.309, 9.1, 18.444], [8.145, 1.282, 13.307], [7.782, 7.515, 14.359], [7.244, 3.241, 12.383], [8.289, 3.044, 14.855], [4.093, 3.961, 15.538], [6.148, 9.128, 16.696], [5.554, 2.5, 16.537], [0.55, 4.395, 13.161], [8.347, 6.111, 12.218], [0.88, 2.517, 14.201], [7.499, 4.769, 14.03], [7.821, 1.948, 16.598], [0.774, 9.667, 17.171], [3.895, 0.375, 14.493], [10.319, 0.866, 13.416], [5.456, 5.488, 16.343], [2.157, 9.857, 15.472], [5.244, 4.138, 13.611], [7.056, 1.889, 18.905], [0.81, 9.234, 13.788]]}, "structure_after_r2SCAN": {"cell_angstrom": [10.5, 10.5, 29.0], "elements": "O O O O O Si Si O Si Si Si O Si Si O O O Si O Si Si O O Si Si Si O O O O O Si O O O O O O O O Si O O O Si O O O O O O O O Si O O O Si Si O Si Si Si O Si O Si O O O O O Hf O O O Hf O Hf O O O O O O O Hf O O O Hf Hf O O O O Hf O O O O O O Hf Hf O Hf O Hf O O Hf O O Hf Hf O O Hf O Hf O Hf O Hf O Hf O O Hf O Hf O O Hf O O O O O O O Hf Hf Ho O O O Ho O O O O Ho Gd Gd Ho Ho O O O O O Ho", "tags": "10101100000011110010110100110001001100111010000101011100101101001011011021122222121211221221222121211111111222211122211221121112221212122121121111111111111111111111", "positions_angstrom": [[9.126, 7.31, 10.064], [6.463, 9.793, 5.106], [9.314, 8.521, 12.328], [7.145, 3.904, 5.486], [5.789, 1.292, 13.428], [9.332, 0.726, 8.897], [5.062, 9.721, 5.944], [4.737, 3.018, 6.03], [2.286, 0.317, 6.023], [1.471, 7.931, 7.292], [6.609, 5.971, 8.379], [3.157, 4.156, 7.76], [0.973, 5.29, 13.954], [8.43, 5.907, 10.538], [1.302, 8.079, 8.856], [1.908, 4.557, 15.213], [5.326, 6.929, 8.004], [5.747, 4.28, 6.221], [3.312, 8.347, 10.561], [3.699, 2.698, 7.219], [9.884, 8.574, 10.74], [4.94, 2.481, 11.133], [3.79, 0.089, 5.387], [5.774, 2.652, 12.55], [8.681, 3.822, 6.054], [6.807, 9.943, 8.373], [9.818, 9.915, 9.811], [5.052, 9.847, 11.761], [4.597, 8.189, 5.834], [6.177, 4.528, 7.772], [0.676, 4.201, 8.398], [3.888, 2.072, 9.978], [8.748, 3.639, 7.674], [8.982, 10.395, 5.166], [1.432, 6.75, 13.55], [6.923, 5.871, 9.948], [1.889, 9.407, 6.735], [8.011, 6.479, 7.658], [9.814, 2.123, 9.589], [7.699, 0.746, 8.786], [2.175, 4.4, 9.053], [4.516, 2.015, 8.438], [10.218, 8.789, 15.276], [9.978, 0.842, 7.383], [9.97, 1.032, 5.767], [5.452, 10.163, 7.483], [8.366, 7.775, 5.344], [2.652, 3.175, 10.029], [2.732, 6.909, 7.04], [0.891, 8.074, 11.194], [0.962, 0.732, 5.159], [2.763, 10.047, 12.658], [3.282, 0.574, 10.248], [2.024, 7.462, 10.151], [9.45, 2.54, 5.407], [2.49, 1.681, 6.897], [6.768, 8.048, 12.048], [7.912, 9.303, 5.685], [6.517, 9.448, 11.25], [6.441, 9.074, 9.661], [9.066, 6.73, 6.398], [8.087, 7.524, 12.776], [4.341, 6.862, 6.695], [4.889, 5.607, 5.79], [3.528, 9.827, 11.26], [9.337, 5.275, 5.716], [9.753, 3.618, 8.941], [7.632, 0.013, 11.524], [0.046, 7.358, 6.728], [2.264, 5.863, 9.852], [9.258, 4.624, 10.102], [7.828, 9.237, 7.318], [9.792, 8.952, 22.01], [1.96, 8.823, 18.918], [9.592, 1.967, 19.876], [0.405, 0.203, 21.731], [7.124, 7.202, 23.102], [5.973, 1.952, 23.541], [4.533, 1.95, 22.021], [3.164, 8.944, 23.483], [9.649, 8.946, 19.942], [0.72, 5.453, 23.547], [9.132, 5.449, 19.72], [5.973, 5.456, 23.541], [7.174, 9.179, 19.287], [6.515, 3.938, 18.751], [7.125, 3.703, 23.107], [3.163, 5.447, 23.495], [1.928, 0.587, 17.682], [0.406, 3.701, 21.734], [9.79, 1.953, 22.013], [2.941, 7.169, 19.486], [3.127, 0.201, 21.536], [5.653, 3.7, 21.725], [3.164, 1.943, 23.5], [1.309, 3.719, 17.904], [9.791, 5.453, 22.01], [1.763, 5.62, 19.533], [0.721, 1.95, 23.55], [9.098, 7.811, 17.477], [9.223, 3.343, 17.619], [10.015, 5.315, 14.837], [4.167, 7.166, 17.829], [0.514, 1.871, 18.19], [8.306, 8.615, 15.768], [6.658, 6.837, 18.571], [10.646, 4.071, 16.283], [5.654, 7.199, 21.715], [4.536, 5.449, 22.02], [3.13, 7.188, 21.535], [8.412, 1.956, 23.479], [8.463, 7.369, 19.277], [4.295, 8.896, 19.943], [4.298, 5.404, 19.858], [1.873, 7.198, 23.12], [1.871, 3.698, 23.126], [8.381, 3.702, 21.522], [9.632, 0.311, 17.721], [5.382, 5.448, 17.916], [8.38, 0.207, 21.522], [7.121, 0.203, 23.104], [4.291, 1.972, 19.912], [3.03, 0.165, 19.364], [8.412, 8.953, 23.471], [5.413, 2.117, 18.237], [1.808, 1.965, 19.732], [8.558, 0.09, 19.443], [3.128, 3.69, 21.542], [0.722, 8.95, 23.548], [4.538, 8.949, 22.013], [3.202, 1.876, 14.542], [1.873, 0.198, 23.122], [8.097, -0.054, 14.955], [0.409, 7.203, 21.726], [8.344, 3.642, 19.388], [5.973, 8.952, 23.534], [8.413, 5.456, 23.474], [0.364, 2.186, 15.91], [8.383, 7.2, 21.519], [4.038, 3.731, 17.787], [4.638, 0.139, 18.092], [5.651, 0.202, 21.719], [2.732, 3.869, 19.437], [5.555, 8.725, 18.188], [8.373, 1.18, 13.12], [7.847, 7.26, 14.335], [7.332, 3.106, 12.337], [8.462, 2.94, 14.786], [4.174, 3.611, 15.381], [6.393, 8.972, 16.461], [5.71, 2.102, 16.292], [0.867, 4.063, 12.91], [8.333, 5.995, 12.182], [1.209, 2.138, 13.821], [7.404, 4.654, 14.123], [7.994, 1.594, 16.357], [1.005, 9.285, 16.921], [4.154, 0.061, 14.412], [10.483, 0.587, 13.146], [5.844, 5.08, 16.029], [2.404, 9.459, 15.283], [5.251, 3.902, 13.504], [7.279, 1.518, 18.681], [1.032, 8.917, 13.597]]}, "notes_on_the_results": {"known_limit": "Where our DFT code holds a lanthanide's 4f shell in the core, it uses pslibrary's PAW files with an added f projector. That projector was set by agreement with VASP, so a repeat in VASP isn't wholly independent. "}, "run_times": ["melt and quench of 2 cells with the learned potential PET-MAD, 64 runs (164 atoms): 2,476 to 5,236 s each on 4 vCPUs (AMD EPYC, Intel Xeon).", "r²SCAN relaxation in VASP, 128 runs (164 atoms): 1,748 to 6,874 s each on 16 vCPUs (AMD EPYC, Intel Xeon).", "HSE06 single point in VASP, 4 runs (164 atoms): 1,313 to 2,103 s each on 16 vCPUs (AMD EPYC, Intel Xeon)."]}